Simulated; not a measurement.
{"material": "amorphous SiO₂/largely crystalline HfO₂ with an oxide layer of Ho, at 3.6×10¹⁴ cations/cm²", "family": "thinner and thicker dipole layers between amorphous silica and largely crystalline hafnia", "design": {"dopant": "Ho", "codopant": null, "share": 50, "cations": 4}, "added_cations_1e14_per_cm2": {"Ho": 3.63}, "method": "Learned potentials made this structure. NEP89 quenched the two films, and PET-MAD relaxed them, and then, with every mass set to 25 u, melted the middle of the stack at 5000 K, held it at 3200 K for 4.5 ps, cooled it to 1400 K in 9 ps and then to 100 K, and relaxed it. r²SCAN in our DFT code at 500 eV (PAW, Γ point, dipole correction) then relaxed it for up to 12 steps, towards 0.12 eV/Å. Atoms tagged 0 stayed where the potentials put them, and those tagged 2 moved as one body. The undoped stacks' and crystalline oxides' values were calculated beforehand in our DFT code, with the same PAW files. A threshold shift is the vacuum step of a blank, which is the same stack with a layer of HfO₂, less this stack's. The learned potential is poor for open 4f shells, so it melted Y in place of Ho, and only the DFT relaxation tells the two apart. There Ho is trivalent, with its 4f electrons held in the core, so their levels are left out of the gap. The blank's layer has as many cations as this one. What HSE06 adds to the blank is taken from a blank with eight. No cell was tested for whether bonds still join the silica to the hafnia.", "check_against_measurements": "At this dose the method failed its check. With La, Al and Y, mean shifts from the blank were 0.165 V off, where predicting no shift gives 0.166, though the three came out in the measured order. From the stack with no layer, which wasn't the check's zero, they were 0.05 V off. The measured values were interpolated or scaled from other doses, and the other elements and quantities are unchecked at this one. No measured shift was compared for Ho.", "limits": "There is no silicon channel, gate metal or fixed charge, and the layer was put at the interface by hand. The potentials have no explicit long-range electrostatics. PET-MAD's energies favour large dipoles more than r²SCAN's do, so it probably exaggerates differences between layers. The slab's free faces can set its gap. The melt's height is fixed by an assumed volume for each oxide, which the added thickness mostly repeats.", "note": "This is one small glass. Its step scatters from glass to glass by 0.6 to 1.2 V, depending on the layer, so only the mean of many is a prediction. A state's shares are as our DFT code divides it among the atoms, and another division would give other shares.", "caution": "Some of these results are doubtful; see the notes after them.", "zero_of_the_shifts": "The blank only adds HfO₂ to HfO₂, which should shift nothing, yet its vacuum step lies 0.21 ± 0.05 V from that of the stack with no layer, for an unknown cause. So the zero of these shifts is unsure by about that much, and those from the blank were mostly more negative than the measured ones. This layer's mean shift is negative from the blank and positive from the stack with no layer, so the calculation doesn't show which way it moves a threshold.", "threshold_shift_of_all_cells_V": {"mean": -0.063, "standard_error": 0.062, "cells": 128, "mean_from_the_stack_with_no_layer": 0.15}, "r2SCAN": {"vacuum_step_hafnia_less_silica_eV": -1.352, "slab_gap_eV": 4.114, "highest_filled_state_shares": {"O": 0.95, "Si": 0.0, "Hf": 0.05, "Ho": 0.0}, "lowest_empty_state_shares": {"O": 0.46, "Si": 0.01, "Hf": 0.51, "Ho": 0.02}, "threshold_shift_V": -0.514, "largest_force_left_eV_per_angstrom": 0.099, "dopants": {"Ho": {"effective_coordination_number": 5.32, "oxygen_bond_angstrom": 2.237, "share_of_its_oxygens_on_Si": 0.58, "share_of_its_oxygens_on_Hf": 0.68}}, "Si_O_Si_bridges": 42, "oxygens_on_one_Si": 12, "O_O_bonds": 0}, "structure_from_the_learned_potentials": {"cell_angstrom": [10.5, 10.5, 28.0], "elements": "O Si O O Si Si O O O O O Si O Si O Si O O Si O O O O Si Si O Si O Si O Si O O O Si Si O O Si O O O Si O Si O Si Si Si O O O Si Si O O O Si O O O O O O O Si O O O O O O O O O Hf Hf O O O O O O O O Hf O O O O O O O Hf O O O O O O Hf Hf O O O O Hf O Hf Hf O O O Hf Hf O O O O Hf O O O Hf O Hf O O O Hf Hf Hf O Hf O Hf O Hf Hf Hf Hf O O Hf Ho O O O Ho Ho O Ho O O", "tags": "1000001100100110001011011011110010101011100100010011000011100010000010102122111222221221122212122111122111111221111212211121222222222211112211111111111111", "positions_angstrom": [[8.368, 9.461, 9.718], [5.124, 1.172, 6.317], [5.323, 3.706, 8.655], [8.865, 1.651, 6.02], [7.66, 2.62, 6.539], [10.136, 1.412, 6.99], [7.954, 1.326, 12.394], [3.636, 0.33, 10.626], [8.237, 4.099, 6.286], [4.528, 6.225, 8.661], [4.736, 9.891, 14.369], [8.641, 9.618, 8.147], [7.549, 8.554, 5.295], [2.592, 1.372, 16.173], [3.096, 1.677, 14.623], [0.167, 6.698, 8.681], [8.772, 8.165, 7.445], [3.753, 8.69, 9.122], [2.841, 9.976, 9.538], [9.89, 0.076, 7.868], [0.619, 4.066, 10.433], [5.446, 1.409, 12.952], [0.75, 8.021, 7.885], [9.464, 6.918, 11.593], [0.824, 9.252, 11.809], [2.434, 0.303, 8.181], [7.255, 8.755, 10.671], [8.069, 7.731, 11.637], [2.143, 3.4, 10.668], [3.293, 4.324, 10.047], [5.025, 7.752, 8.706], [9.002, 6.321, 5.476], [6.216, 1.825, 10.393], [10.246, 2.674, 8.019], [9.531, 1.209, 12.129], [6.013, 2.256, 8.852], [10.012, 10.188, 11.891], [3.163, 4.462, 7.258], [0.169, 2.682, 9.617], [7.383, 4.871, 14.098], [6.467, 9.901, 11.495], [3.552, 1.296, 5.937], [1.809, 5.321, 6.955], [2.758, 8.034, 15.553], [9.44, 5.14, 6.505], [1.423, 5.681, 8.508], [2.34, 0.419, 6.571], [8.926, 5.238, 13.915], [8.935, 7.883, 5.836], [7.305, 10.165, 7.422], [1.506, 9.349, 10.347], [10.246, 1.692, 13.539], [4.047, 4.688, 8.65], [1.264, 8.144, 6.336], [5.156, 1.198, 7.955], [0.493, 4.634, 6.235], [6.209, 7.9, 9.798], [6.499, 1.016, 11.772], [9.698, 1.937, 10.673], [9.471, 5.82, 7.982], [0.996, 1.225, 6.165], [10.416, 8.448, 5.432], [9.343, 5.484, 12.309], [2.024, 6.709, 6.089], [6.22, 2.295, 5.827], [6.49, 9.203, 6.374], [7.465, 2.416, 8.143], [5.609, 8.139, 7.23], [10.084, 6.97, 10.119], [2.268, 9.375, 6.048], [1.705, 2.1, 9.755], [5.518, 10.246, 5.639], [4.439, 5.221, 22.655], [8.365, 5.73, 18.228], [6.924, 10.47, 20.887], [8.398, 3.471, 22.274], [6.912, 7.13, 18.617], [0.603, 8.792, 18.994], [2.434, 2.913, 12.182], [1.674, 3.467, 20.888], [4.441, 8.719, 22.651], [6.921, 3.472, 20.892], [9.646, 3.479, 20.687], [4.442, 1.72, 22.652], [9.542, 0.481, 16.575], [5.809, 5.221, 21.182], [4.399, 10.472, 20.695], [0.425, 1.56, 19.018], [4.433, 4.406, 16.457], [1.674, 6.967, 20.891], [1.999, 1.715, 22.702], [9.694, 1.722, 22.64], [4.127, 1.486, 16.855], [0.56, 5.218, 21.174], [0.19, 7.778, 12.316], [7.253, 8.722, 22.703], [1.998, 5.215, 22.704], [3.962, 9.18, 17.57], [7.29, 1.861, 15.142], [6.086, 10.254, 16.534], [0.906, 3.308, 18.215], [0.563, 8.716, 21.171], [4.395, 6.973, 20.696], [2.804, 3.512, 18.364], [1.898, 0.007, 16.614], [4.756, 6.613, 15.02], [5.459, 1.118, 15.127], [6.301, 7.359, 16.791], [4.815, 8.508, 15.791], [0.564, 1.717, 21.17], [7.254, 1.72, 22.702], [6.003, 8.856, 19.134], [9.487, 3.258, 17.208], [9.448, 0.013, 18.5], [4.747, 3.619, 18.384], [1.999, 8.718, 22.702], [9.787, 3.959, 14.511], [6.923, 6.97, 20.892], [1.676, 10.468, 20.885], [9.173, 2.075, 15.463], [0.416, 5.153, 18.978], [8.135, 1.442, 18.832], [9.692, 5.223, 22.648], [10.015, 6.962, 18.433], [9.694, 8.719, 22.643], [8.4, 6.969, 22.275], [4.394, 3.476, 20.697], [9.646, 6.971, 20.686], [7.252, 5.22, 22.705], [3.144, 3.466, 22.281], [8.4, 10.469, 22.272], [5.811, 1.72, 21.18], [9.65, 10.471, 20.686], [3.146, 10.466, 22.278], [8.561, 8.448, 18.499], [8.1, 3.407, 18.635], [0.342, 7.602, 16.721], [3.17, 5.904, 16.042], [3.146, 6.966, 22.281], [5.812, 8.721, 21.18], [2.024, 8.597, 17.468], [2.714, 6.706, 17.764], [5.789, 5.294, 19.064], [5.234, 0.003, 18.332], [1.387, 3.39, 14.046], [1.769, 5.47, 14.698], [1.826, 9.498, 13.04], [9.354, 6.607, 14.633], [3.366, 0.557, 12.68], [0.766, 7.535, 14.534], [5.498, 1.851, 19.088], [6.4, 5.299, 15.867], [1.438, 2.585, 16.26], [6.674, 3.53, 17.352]]}, "structure_after_r2SCAN": {"cell_angstrom": [10.5, 10.5, 28.0], "elements": "O Si O O Si Si O O O O O Si O Si O Si O O Si O O O O Si Si O Si O Si O Si O O O Si Si O O Si O O O Si O Si O Si Si Si O O O Si Si O O O Si O O O O O O O Si O O O O O O O O O Hf Hf O O O O O O O O Hf O O O O O O O Hf O O O O O O Hf Hf O O O O Hf O Hf Hf O O O Hf Hf O O O O Hf O O O Hf O Hf O O O Hf Hf Hf O Hf O Hf O Hf Hf Hf Hf O O Hf Ho O O O Ho Ho O Ho O O", "tags": "1000001100100110001011011011110010101011100100010011000011100010000010102122111222221221122212122111122111111221111212211121222222222211112211111111111111", "positions_angstrom": [[8.339, 9.523, 9.721], [5.124, 1.172, 6.317], [5.323, 3.706, 8.655], [8.865, 1.651, 6.02], [7.66, 2.62, 6.539], [10.136, 1.412, 6.99], [7.928, 1.358, 12.458], [3.659, 0.384, 10.627], [8.237, 4.099, 6.286], [4.528, 6.225, 8.661], [4.692, 10.338, 14.309], [8.641, 9.618, 8.147], [7.549, 8.554, 5.295], [2.616, 1.844, 16.086], [3.142, 2.112, 14.538], [0.167, 6.698, 8.681], [8.772, 8.165, 7.445], [3.753, 8.69, 9.122], [2.881, 10.009, 9.54], [9.89, 0.076, 7.868], [0.596, 4.141, 10.368], [5.433, 1.684, 12.852], [0.75, 8.021, 7.885], [9.496, 7.131, 11.568], [0.856, 9.489, 11.768], [2.434, 0.303, 8.181], [7.212, 8.841, 10.679], [8.058, 7.856, 11.656], [2.082, 3.436, 10.635], [3.269, 4.304, 10.015], [5.025, 7.752, 8.706], [9.002, 6.321, 5.476], [6.261, 1.853, 10.373], [10.246, 2.674, 8.019], [9.492, 1.459, 12.136], [6.013, 2.256, 8.852], [10.118, 10.505, 11.851], [3.163, 4.462, 7.258], [0.089, 2.743, 9.62], [7.489, 5.173, 14.082], [6.428, 9.979, 11.523], [3.552, 1.296, 5.937], [1.809, 5.321, 6.955], [2.804, 8.476, 15.441], [9.44, 5.14, 6.505], [1.423, 5.681, 8.508], [2.34, 0.419, 6.571], [9.014, 5.588, 13.891], [8.935, 7.883, 5.836], [7.305, 10.165, 7.422], [1.521, 9.429, 10.311], [10.18, 2.096, 13.483], [4.047, 4.688, 8.65], [1.264, 8.144, 6.336], [5.156, 1.198, 7.955], [0.493, 4.634, 6.235], [6.191, 7.946, 9.814], [6.493, 1.099, 11.776], [9.507, 2.165, 10.658], [9.471, 5.82, 7.982], [0.996, 1.225, 6.165], [10.416, 8.448, 5.432], [9.465, 5.707, 12.299], [2.024, 6.709, 6.089], [6.22, 2.295, 5.827], [6.49, 9.203, 6.374], [7.465, 2.416, 8.143], [5.609, 8.139, 7.23], [10.075, 7.076, 10.087], [2.268, 9.375, 6.048], [1.585, 2.078, 9.841], [5.518, 10.246, 5.639], [4.527, 5.893, 22.524], [8.417, 6.364, 18.172], [7.011, 11.142, 20.756], [8.486, 4.142, 22.143], [6.96, 7.785, 18.486], [0.686, 9.407, 18.856], [2.396, 3.03, 12.159], [1.761, 4.139, 20.758], [4.529, 9.391, 22.521], [7.008, 4.143, 20.761], [9.734, 4.151, 20.556], [4.529, 2.392, 22.521], [9.578, 1.053, 16.469], [5.896, 5.893, 21.051], [4.486, 11.144, 20.564], [0.555, 2.217, 18.896], [4.609, 4.893, 16.288], [1.761, 7.639, 20.76], [2.087, 2.387, 22.571], [9.781, 2.394, 22.51], [4.119, 1.978, 16.789], [0.648, 5.889, 21.043], [0.179, 8.05, 12.262], [7.341, 9.393, 22.572], [2.086, 5.887, 22.573], [3.997, 9.712, 17.493], [7.234, 2.402, 15.08], [6.084, 10.795, 16.433], [1.009, 3.95, 18.074], [0.651, 9.388, 21.04], [4.483, 7.644, 20.565], [2.902, 4.265, 18.135], [1.906, 0.479, 16.488], [4.846, 7.105, 14.94], [5.436, 1.61, 15.024], [6.442, 7.952, 16.636], [4.859, 9.0, 15.729], [0.651, 2.388, 21.04], [7.342, 2.391, 22.571], [6.065, 9.507, 19.006], [9.59, 3.865, 17.087], [9.543, 0.621, 18.388], [4.863, 4.272, 18.284], [2.087, 9.39, 22.571], [9.932, 4.373, 14.502], [7.01, 7.642, 20.761], [1.764, 11.14, 20.755], [9.127, 2.606, 15.374], [0.484, 5.79, 18.856], [8.259, 2.08, 18.73], [9.78, 5.894, 22.517], [10.047, 7.578, 18.343], [9.781, 9.39, 22.512], [8.487, 7.64, 22.144], [4.481, 4.147, 20.566], [9.734, 7.643, 20.556], [7.339, 5.892, 22.574], [3.232, 4.138, 22.15], [8.488, 11.14, 22.141], [5.898, 2.391, 21.049], [9.737, 11.143, 20.556], [3.234, 11.138, 22.147], [8.629, 9.102, 18.378], [8.268, 4.048, 18.555], [0.403, 8.074, 16.612], [3.275, 6.343, 15.928], [3.233, 7.638, 22.15], [5.899, 9.392, 21.049], [2.099, 9.077, 17.332], [2.878, 7.206, 17.628], [5.819, 5.992, 18.933], [5.223, 0.626, 18.22], [1.46, 3.782, 13.992], [1.858, 5.881, 14.579], [1.854, 9.738, 13.004], [9.393, 6.986, 14.57], [3.343, 0.834, 12.655], [0.838, 7.9, 14.462], [5.568, 2.479, 18.952], [6.516, 5.868, 15.777], [1.524, 3.091, 16.163], [6.808, 4.202, 17.32]]}, "notes_on_the_results": {"known_limit": "Where our DFT code holds a lanthanide's 4f shell in the core, it uses pslibrary's PAW files with an added f projector. That projector was set by agreement with VASP, so a repeat in VASP isn't wholly independent. "}, "run_times": ["melt and quench of 2 cells with the learned potential PET-MAD, 64 runs (154 atoms): 1,901 to 5,498 s each on 4 vCPUs (AMD EPYC, Intel Xeon).", "r²SCAN relaxation in our DFT code, 128 runs (154 atoms): 103 to 530 s each on 16 vCPUs (AMD EPYC, Intel Xeon).", "HSE06 single point in our DFT code, 4 runs (154 atoms): 610 to 1,066 s each on 16 vCPUs (AMD EPYC, Intel Xeon)."]}